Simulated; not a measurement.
{"formula": "CaZrPd6", "space_group": "P4/mmm", "property": "relaxed structure and formation energy", "method": {"name": "r²SCAN", "program": "dft", "known_error": "On alloys and other crystals with few anions or none in our tests, it missed measured formation enthalpies by 0.05 eV per atom and volumes by 1.5% on average. Its competing phases and elements may have used any of our builds. Put on one zero, their energies agreed within 0.13 meV per atom in nine of ten, but about one magnetic run in fifty ended in another state."}, "notes": ["A learned potential took the relaxation's first steps, and DFT finished it. No distortion of lower symmetry was looked for, except any that an order of spins or orbitals brings, so the crystal may be unstable against one.", "The hull is built from a list of measured and predicted phases of these elements, in the same method. Most of those were relaxed by a learned potential and then loosely by DFT, which in a few left the potential's cell as it was.", "In our tests the cohesive energies of 22 transition metals missed by 0.4 eV per atom on average, and a compound carries its elements' errors in proportion.", "The states at the Fermi level are averaged over about 0.1 eV.", "A label such as Pd1 counts that element's sites, in the structure's order.", "Our list of phases has no other structure of this formula, so none was compared."], "structure": {"cell": {"a": 4.046, "c": 8.087}, "sites": [["Ca", "1a", 0, 0, 0], ["Zr", "1b", 0, 0, 0.5], ["Pd", "1c", 0.5, 0.5, 0], ["Pd", "1d", 0.5, 0.5, 0.5], ["Pd", "4i", 0, 0.5, 0.2623]], "relaxed_in": "r²SCAN", "before_relaxation": {"source": "a calculated one from the Alexandria database", "space_group": "P4/mmm", "cell": {"a": 4.079, "c": 8.178}, "sites": [["Ca", "1a", 0, 0, 0], ["Zr", "1b", 0, 0, 0.5], ["Pd", "1c", 0.5, 0.5, 0], ["Pd", "1d", 0.5, 0.5, 0.5], ["Pd", "4i", 0, 0.5, 0.262]]}}, "values": {"formation_energy_eV_per_atom": -0.713, "energy_above_hull_meV_per_atom": 5, "cohesive_energy_eV_per_atom": 4.76, "band_gap_eV": 0.0, "states_at_fermi_level_per_eV_per_atom": 0.39, "unenhanced_sommerfeld_coefficient_mJ_per_K2_per_mol_of_atoms": 0.92, "density_g_per_cm3": 9.66, "volume_Å3_per_atom": 16.55, "magnetic_order": "none", "dimensions_of_bonding": 3, "is_polar": false, "nearest_neighbours_Å": {"Pd–Pd": 2.79, "Zr–Pd": 2.79, "Ca–Pd": 2.86}, "neighbours": {"Ca": "12 Pd (4 at 2.86 and 8 at 2.93 Å) [cuboctahedron]", "Zr": "12 Pd (8 at 2.79 and 4 at 2.86 Å) [cuboctahedron]", "Pd1": "4 Ca at 2.86 Å and 8 Pd at 2.93 Å [cuboctahedron]", "Pd2": "8 Pd at 2.79 Å and 4 Zr at 2.86 Å [cuboctahedron]", "Pd3": "2 Zr at 2.79 Å, 8 Pd (2 at 2.79, 4 at 2.86 and 2 at 2.93 Å) and 2 Ca at 2.93 Å [cuboctahedron]"}, "lowest_mixture_of_other_formulas": [{"formula": "CaZr2Pd9", "space_group": "P4/mmm", "share_of_atoms": 0.75, "formation_energy_eV_per_atom": -0.766, "structure_is_from": "Alexandria"}, {"formula": "CaPd3", "space_group": "R-3m", "share_of_atoms": 0.25, "formation_energy_eV_per_atom": -0.571, "structure_is_by_analogy": true}], "energy_above_that_mixture_meV_per_atom": 5}, "notes_on_the_results": {"notes": ["The formation energy is relative to fcc Ca, ω-Zr (lower in r²SCAN than its usual form) and fcc Pd (ferromagnetic in r²SCAN, unlike the real metal; the moments lower that metal by about 10 meV per Pd atom).", "The relaxed crystal is itself among the listed phases, one from Alexandria.", "No lower state came from starting with parallel spins."]}, "run_times": {"relaxation_and_ground_state": ["The learned potential PET-MAD, first guess at the structure, which DFT may not use (8 atoms): 9 s on 4 vCPUs (Intel Xeon).", "r²SCAN single point, 5 runs (8 atoms): from 7 s (216 k-points, light settings) to 14 s (648 k-points) on 4 vCPUs (AMD EPYC), summing to 48 s.", "r²SCAN relaxation (8 atoms, 294 k-points, 5 steps): 17 s on 4 vCPUs (AMD EPYC).", "r²SCAN single point with band energies (8 atoms, 384 k-points, bands at 160 k-points): 22 s on 4 vCPUs (AMD EPYC).", "Together these used 6.4 vCPU-minutes."]}}